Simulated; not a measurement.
{"material": "amorphous La₂Si₂O₇", "defect": "interstitial K", "method": "These results are calculated by density functional theory, in the hybrid HSE06 unless a key names another functional. The film is modelled by 6 periodic cells, with no surface, which were chosen from 8 for a low energy, a wide gap and few dangling bonds. First the learned potential PET-MAD-S 1.6 quenched them from the melt at about 70 K/ps, with springs to keep hot anions from pairing. r²SCAN then aged each by keeping whichever of over 100 local disturbances lowered it, and r²SCAN+rVV10 relaxed it to zero stress. Plain r²SCAN then relaxed its atoms once more. Each site is a random hollow of a cell. The film only relaxes about the defect, and isn't melted or annealed with it, so an impurity that was there during growth may be bonded otherwise. The search can move the defect by a bond or more, and to another place at each charge. Our plane-wave PAW DFT code relaxed each charge at fixed volume and spin, first in r²SCAN (500 eV) from distorted starts and from the neighbouring charges' structures, and then in HSE06 (450 eV) from the best of those, at Γ. Spin–orbit coupling and zero-point motion are left out. Charged cells have Kumagai and Oba's correction, and vertical levels that of Gake et al., both in our own code, with the film's dielectric constants from perturbation theory in r²SCAN, at Γ in one to three of its cells.", "known_error": "In our tests, mostly on vacancies, H and main-group guests in oxides and nitrides, a site's thermodynamic level in HSE06 moved by 0.05 eV in VASP at the same structures (root mean square), by 0.2 in a cell four times as large, and by 0.2 with 60% more starts, which moved a mean of six sites by 0.1. Most hardly moved, and a few by 1 eV or more. Those starts moved HSE06's vertical levels by 0.4 eV, and formation energies in both HSE06 and r²SCAN by 0.2, apart from two sites in Si₃N₄. Where we compared them, HSE06's gaps of such cells lay from about 1.5 eV under measured ones (SiO₂ and AlN) to about 1 over (Nb₂O₅), so whether a level near an edge is in a real film's gap isn't settled.", "check_against_measurements": "In HSE06, eleven vertical levels in amorphous oxides were 0.9 eV from measured absorption, photoemission and detrapping energies (root mean square), which misses our bar of 0.6, though an absorption also has the attraction that these leave out. The error in a change was 1.2 eV, against 2.1 for predicting none. HSE06's thermodynamic levels in two silicate glasses failed against redox potentials in melts: under 80% of pairs were in order, and changes were worse than predicting none. A melt compensates each charge and these cells don't, and the errors follow the defect's charge, by about 1 eV for each unit.", "definitions": "A level is the Fermi level at which two relaxed charges are equal in energy, whatever barrier lies between them. A vertical level keeps the atoms of its first charge, and has no attraction between electron and hole. Each method's edges are its own highest filled and lowest empty levels of the same cell with nothing added. They can be tail states, and they and the film's own traps can lie on the miscoordinated atoms that a fast quench leaves. U is the level at which a charge gains an electron less that at which it loses one. It is given only at sites where every carrier is on or beside the defect, and the spin on the K changes in both steps with no bond between anions made or broken, so its mean needn't be the difference of the mean levels. A carrier counts as spread if under about half of it lies in a sphere of 15 atoms' volume. So small a cell can't hold a shallow, hydrogen-like state. A state with no unpaired electron is spin-restricted. Each method has its own state of each charge, which is the lowest that it found, except that one with a spread carrier has to be 0.7 eV lower to count, and one with a carrier trapped elsewhere 0.5 eV. Charges that weren't tried can be lower, as the film itself can trap further carriers. A bond is any contact within 0.45 Å of the covalent radii's sum that no third atom bridges at over 80°. Formation energies have the Fermi level at the method's own valence edge, and exchange atoms with bcc K. They leave out what the glass itself gained, where undoing the defect shows a gain. If the K held all the change, its formal valence would be the charge. An atom's spin or share is that in its Voronoi cell.", "charges_tried": ["+1", "0"], "site": "5 of 6", "place_angstrom": [9.0, 0.55, 5.62], "the_host_cells_atoms_by_number_of_bonds_in_r2scan": {"La": {"7": 4, "8": 13, "9": 3}, "O": {"2": 2, "3": 37, "4": 31}, "Si": {"4": 20}}, "structure_before_relaxing_made_from_the_r2scan_host": {"lattice_angstrom": [[11.786, 0.058, 0.11], [0.051, 11.281, -0.24], [0.107, -0.241, 11.636]], "positions_angstrom": {"La1": [4.78, 4.21, 3.66], "La2": [4.64, 8.33, 8.77], "La3": [4.33, 10.48, 3.99], "La4": [0.31, 7.92, 4.21], "La5": [5.18, 3.74, 9.41], "La6": [7.48, 11.22, 8.01], "La7": [5.59, -0.11, 11.48], "La8": [0.71, 4.44, 2.29], "La9": [8.58, 6.7, 8.09], "La10": [9.68, 0.58, 11.57], "La11": [11.52, 8.8, 8.54], "La12": [2.45, 5.19, 6.98], "La13": [11.77, 4.0, 9.86], "La14": [10.41, 7.96, 0.88], "La15": [6.3, 6.34, 0.72], "La16": [2.99, 0.35, 8.51], "La17": [12.07, 11.17, 2.31], "La18": [8.87, 5.41, 3.88], "La19": [8.49, 3.2, 6.7], "La20": [7.99, 10.57, 2.6], "O21": [4.79, 10.36, 1.65], "O22": [6.49, 4.02, 1.76], "O23": [2.78, 7.4, 10.29], "O24": [6.23, 8.9, 3.96], "O25": [8.56, 5.87, 1.37], "O26": [8.06, 9.65, 6.59], "O27": [0.55, 6.13, 5.84], "O28": [2.44, 9.76, 0.33], "O29": [11.92, 0.78, 7.49], "O30": [6.97, 8.13, 9.32], "O31": [4.5, 5.45, 10.89], "O32": [4.48, 1.74, 5.13], "O33": [2.77, 1.44, 0.52], "O34": [9.53, 3.14, 4.54], "O35": [11.97, 8.89, 2.26], "O36": [10.41, 8.49, 6.34], "O37": [2.8, 3.29, 2.46], "O38": [3.59, 2.59, 7.53], "O39": [2.21, 9.66, 9.34], "O40": [0.2, 4.15, 7.41], "O41": [1.77, 1.69, 9.85], "O42": [11.02, 6.5, 8.27], "O43": [6.56, 6.21, 3.85], "O44": [0.2, 0.73, 0.2], "O45": [4.75, 5.94, 8.18], "O46": [3.5, 8.15, 1.96], "O47": [9.35, 1.18, 7.39], "O48": [9.44, 8.17, 9.94], "O49": [12.16, 8.43, 10.85], "O50": [7.64, 8.42, 0.37], "O51": [4.57, 5.13, 5.78], "O52": [6.71, 3.13, 4.75], "O53": [9.6, 1.11, 2.65], "O54": [2.24, 4.91, 9.64], "O55": [4.41, 5.82, 2.05], "O56": [9.76, 5.34, 6.28], "O57": [11.77, 2.39, 3.24], "O58": [9.77, 10.25, 0.97], "O59": [2.67, 7.62, 7.2], "O60": [8.24, 7.52, 5.2], "O61": [10.84, 5.45, 0.23], "O62": [4.05, 9.81, 6.74], "O63": [7.81, 10.37, 10.43], "O64": [10.66, 1.94, 9.59], "O65": [0.79, 3.28, 0.23], "O66": [5.9, 7.36, 6.23], "O67": [2.18, 6.11, 0.66], "O68": [10.77, 6.39, 3.15], "O69": [6.58, 1.52, 6.77], "O70": [6.47, 0.42, 4.32], "O71": [4.89, 1.89, 2.09], "O72": [7.13, 4.95, 10.31], "O73": [6.96, 5.07, 7.14], "O74": [2.68, 8.84, 4.7], "O75": [7.47, 2.58, 9.24], "O76": [2.68, 0.6, 3.01], "O77": [1.42, 9.88, 6.72], "O78": [2.5, 3.5, 5.28], "O79": [9.9, 3.74, 2.1], "O80": [10.26, 10.76, 8.91], "O81": [7.21, 1.38, 1.05], "O82": [5.1, -0.34, 9.29], "O83": [2.03, 6.26, 3.23], "O84": [5.51, 2.39, 11.3], "O85": [0.24, 10.82, 4.57], "O86": [9.04, 3.42, 11.34], "O87": [2.29, 0.83, 6.03], "O88": [9.29, 4.47, 8.9], "O89": [9.38, 9.58, 4.1], "O90": [4.91, 8.66, 11.22], "Si91": [6.12, 2.6, 1.15], "Si92": [6.63, 7.56, 4.73], "Si93": [2.94, 5.83, 10.77], "Si94": [0.93, 11.26, 5.9], "Si95": [3.02, 6.6, 2.03], "Si96": [10.56, 0.88, 8.4], "Si97": [10.17, 2.49, 3.23], "Si98": [5.58, 5.83, 6.78], "Si99": [6.15, 1.7, 5.23], "Si100": [3.16, 2.26, 5.98], "Si101": [2.76, 8.93, 6.3], "Si102": [3.22, 1.8, 2.07], "Si103": [3.91, 9.25, 0.87], "Si104": [1.92, 8.78, 10.65], "Si105": [1.44, 1.59, 11.42], "Si106": [9.08, 8.95, 5.56], "Si107": [8.24, 3.81, 9.94], "Si108": [8.0, 8.72, 10.49], "Si109": [11.24, 5.53, 6.93], "Si110": [9.53, 4.71, 0.82], "K111": [9.0, 0.55, 5.62]}}, "gap_in_hse06_ev": 5.53, "gap_in_r2scan_ev": 4.51, "levels": [{"charges": "+1/0", "above_valence_edge_in_hse06_ev": 4.55, "below_conduction_edge_in_hse06_ev": 0.98, "above_valence_edge_in_r2scan_ev": 3.86, "notes_on_hse06": ["Here a carrier lies mainly on the film's atoms beyond the defect's first neighbours at charge 0, in a trap that the film has anyway or that the defect made."]}], "states_in_hse06": [{"charge": "+1", "unpaired_electrons": 0, "lowest_of_the_charges_tried_at_fermi_levels": "below 4.55 eV", "formation_energy_in_r2scan_ev": -3.7, "correction_included_in_hse06_ev": 0.27, "bonds_of_the_added_K": "O at 2.52, O at 2.56, O at 2.58, O at 2.69, O at 2.72, O at 2.80, O at 3.10 Å", "unpaired_electrons_tried_in_either_method": [0], "starts": {"HSE06": 1, "r²SCAN": 7}, "largest_force_ev_per_angstrom": 0.041, "relaxed_positions_of_atoms_that_moved_over_0.15_angstrom": {"La9": [8.52, 6.6, 8.29], "La17": [12.23, 11.18, 2.34], "La20": [7.78, 10.29, 2.37], "O26": [8.2, 9.75, 6.45], "O36": [10.49, 8.51, 6.16], "O46": [3.75, 8.0, 1.76], "O47": [9.32, 1.31, 7.59], "O48": [9.35, 8.12, 10.06], "O50": [7.4, 8.46, 0.38], "O55": [4.38, 5.64, 2.05], "O58": [9.61, 10.13, 0.93], "O64": [10.71, 1.89, 9.77], "O69": [6.74, 1.36, 6.68], "O75": [7.36, 2.68, 9.22], "O85": [0.19, 11.01, 4.61], "O89": [9.25, 9.42, 3.95], "O90": [4.81, 8.92, 11.04], "K111": [9.45, 0.47, 5.22]}}, {"charge": "0", "unpaired_electrons": 1, "carriers": "some trapped elsewhere in the film", "lowest_of_the_charges_tried_at_fermi_levels": "above 4.55 eV", "formation_energy_in_r2scan_ev": 0.15, "bonds_of_the_added_K": "O at 2.54, O at 2.56, O at 2.59, O at 2.69, O at 2.71, O at 2.78, O at 2.97 Å", "atoms_with_most_spin": [{"atom": "La16", "spin": 0.24, "from_the_added_atom_angstrom": 6.6, "bonds": "O at 2.29, O at 2.40, O at 2.42, O at 2.49, O at 2.62, O at 2.63, O at 3.05 Å"}, {"atom": "La5", "spin": 0.21, "from_the_added_atom_angstrom": 6.8, "bonds": "O at 2.36, O at 2.38, O at 2.49, O at 2.62, O at 2.65, O at 2.70, O at 3.12, O at 3.15 Å"}, {"atom": "La7", "spin": 0.19, "from_the_added_atom_angstrom": 6.8, "bonds": "O at 2.29, O at 2.49, O at 2.50, O at 2.53, O at 2.54, O at 2.64, O at 2.89, O at 2.98 Å"}], "unpaired_electrons_tried_in_either_method": [1], "starts": {"HSE06": 2, "r²SCAN": 15}, "largest_force_ev_per_angstrom": 0.017, "relaxed_positions_of_atoms_that_moved_over_0.15_angstrom": {"La6": [7.55, 11.04, 8.04], "La7": [5.47, 0.14, 11.29], "La9": [8.51, 6.54, 8.38], "La10": [9.65, 0.52, 11.72], "La13": [11.84, 3.87, 9.89], "La15": [6.29, 6.18, 0.79], "La16": [3.13, 0.46, 8.56], "La17": [12.24, 11.21, 2.4], "La19": [8.35, 3.23, 6.78], "La20": [7.64, 10.23, 2.31], "O22": [6.68, 3.93, 2.05], "O26": [8.19, 9.7, 6.41], "O29": [11.89, 0.92, 7.58], "O36": [10.5, 8.49, 6.09], "O46": [3.88, 7.96, 1.65], "O47": [9.32, 1.28, 7.56], "O48": [9.33, 8.08, 10.14], "O50": [7.32, 8.42, 0.4], "O52": [6.68, 3.07, 4.89], "O53": [9.77, 1.1, 2.56], "O55": [4.39, 5.58, 2.01], "O58": [9.53, 10.09, 0.94], "O59": [2.45, 7.69, 7.12], "O64": [10.62, 1.83, 9.8], "O69": [6.69, 1.32, 6.74], "O74": [2.56, 8.96, 4.65], "O82": [5.26, -0.5, 9.1], "O83": [2.11, 6.37, 3.13], "O84": [5.7, 2.63, 11.49], "O85": [0.11, 11.14, 4.65], "O89": [9.18, 9.39, 3.89], "O90": [4.82, 9.04, 11.0], "Si91": [6.24, 2.59, 1.32], "Si94": [0.88, 11.41, 5.99], "Si95": [3.12, 6.53, 1.91], "Si101": [2.63, 9.02, 6.25], "Si106": [9.07, 8.82, 5.4], "K111": [9.32, 0.45, 5.15]}}]}